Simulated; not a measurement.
{"material": "Ir(001) on ZrO₂(111) (baddeleyite structure)", "family": "metal films on oxides and halides", "design": {"metal": "Ir(001)", "substrate": "ZrO2(111)"}, "interface": "Ir(001) on ZrO₂(111) (baddeleyite structure)", "metal_structure": "fcc", "model": "A clean film on a clean face, at 0 K. It is strained to a common cell with at least six of its atoms to a layer, and never to a smaller one or a multiple of that, even where the two lattices match, so it usually meets the face at many different sites. The work of adhesion is the work to part them, or twice the metal's surface energy if that is less. The contact angle follows from it by the Young–Dupré equation.", "method": "r²SCAN+rVV10 with PAW at 450 eV, in the DFT code. The learned potential PET-MAD searched for the face's reconstruction and the film's placing, and DFT relaxed the lowest that it found, with the ceramic's lower half held and the film's outer layers rigid. There is no dipole correction. Each material's crystal and surface energy, and an insulator's band edges, were calculated once beforehand, and aren't among this design's timed runs.", "check_against_measurements": {"summary": "The work of adhesion was compared with published wetting, mostly read at second hand (Harding 1970, Ogino 1973, Li 1992, Gladkikh 2015, and others). Nearly all is of liquid drops, whose works were divided by 0.78, the median ratio of the liquids' measured tensions to the calculated surface energies. On 46 pairs, changes were 0.73 J/m² off, against 0.84 for predicting none, but changes of substrate alone were no better than predicting none, and Fe, Co and Ni on silica came out about 1 J/m² too low. So the least change is supported only for a change of metal. A single contact angle, fitted to all pairs, does better, at 0.60. Pairs that reacted in the laboratory were left out, though some are allowed here, such as Ti on MgO. The angle was not scored, and the height and the barrier are unchecked. Three pairs that were found later, on Y₂O₃ and BaTiO₃, were missed by 0.4 to 0.6 J/m², and leave those figures nearly as they are. Only 16 of the listed crystals were compared, so the rest are unchecked, as are films of Sb, Bi and compounds.", "properties": {"work of adhesion": {"bar": "missed, with an error in a change of 0.73 J/m² where at most 0.45 was allowed, and 73% of signs right where 80% were needed", "least_change_taken_as_resolved": "0.8 J/m²"}}, "failed": {"a work of adhesion's change between two substrates": "an error in a change of 0.68 J/m², against a bar of 0.45 and 0.60 for predicting no change"}}, "work_of_adhesion_J_per_m2": 1.63, "work_to_part_J_per_m2": 1.63, "work_to_part_before_sides_relax_J_per_m2": 2.13, "work_to_part_by_PET_MAD_J_per_m2": 0.87, "given_back_as_sides_relax_J_per_m2": {"film": 0.12, "ceramic": 0.39}, "contact_angle_degrees": 123, "metal_surface_energy_J_per_m2": 3.55, "ceramic_surface_energy_mean_of_both_faces_J_per_m2": 1.57, "first_layer_above_highest_ceramic_atom_angstrom": 1.76, "first_layer_to_nearest_ceramic_atom": {"Ir–O": {"least_angstrom": 1.97, "mean_angstrom": 2.48, "film_atoms": 14, "film_atoms_near_the_least": 8, "near_means_within_angstrom": 0.35}, "Ir–Zr": {"least_angstrom": 2.87, "mean_angstrom": 3.14, "film_atoms": 14, "film_atoms_near_the_least": 10, "near_means_within_angstrom": 0.35}}, "in_the_top_angstrom_of_a_cell_of_the_bare_face": "4 O and 1 Zr", "area_angstrom2": 98.8, "film_principal_strains": [0.0051, -0.0446], "angle_as_laid_between_film_shortest_in_plane_bond_and_face_shortest_repeat_degrees": 20.7, "k_mesh": [4, 2, 1], "electron_barrier_with_HSE06_edges_eV": 1.86, "ceramic_HSE06_gap_on_its_mesh_eV": 5.23, "barrier_range_over_the_middle_atoms_eV": 0.96, "barrier_definition": "The bulk's HSE06 conduction edge, lined up on the electrostatic potential at the slab's middle atoms, less the slab's r²SCAN+rVV10 Fermi level. The range is the span of those atoms' line-ups. That span is between single sites of a thin, relaxed slab, and isn't the mean's error. In 173 test designs the innermost atoms alone moved the mean by at most about 0.25 eV.", "bulk_HSE06_and_r2SCAN_edges_seconds_on_16_CPUs": 103, "crystals": ["ZrO₂ is indexed in P21/c, with a = 5.131 Å, b = 5.232 Å, c = 5.290 Å, β = 99.2°, as DFT relaxed it."], "structure_relaxed_by_PET_MAD": {"cell_angstrom": [[-3.144, 6.743, 0.0], [-11.512, -6.743, 0.0], [0.0, 0.0, 26.416]], "elements": ["O", "O", "O", "O", "O", "O", "O", "O", "Zr", "Zr", "Zr", "Zr", "Zr", "Zr", "Zr", "Zr", "O", "O", "O", "O", "O", "O", "O", "O", "O", "O", "O", "O", "O", "O", "O", "O", "Zr", "Zr", "Zr", "Zr", "Zr", "Zr", "Zr", "Zr", "O", "O", "O", "O", "O", "O", "O", "O", "O", "O", "O", "O", "O", "O", "O", "O", "Zr", "Zr", "Zr", "Zr", "Zr", "Zr", "Zr", "Zr", "O", "O", "O", "O", "O", "O", "O", "O", "Ir", "Ir", "Ir", "Ir", "Ir", "Ir", "Ir", "Ir", "Ir", "Ir", "Ir", "Ir", "Ir", "Ir", "Ir", "Ir", "Ir", "Ir", "Ir", "Ir", "Ir", "Ir", "Ir", "Ir", "Ir", "Ir", "Ir", "Ir", "Ir", "Ir", "Ir", "Ir", "Ir", "Ir", "Ir", "Ir", "Ir", "Ir", "Ir", "Ir", "Ir", "Ir", "Ir", "Ir", "Ir", "Ir", "Ir", "Ir", "Ir", "Ir", "Ir", "Ir", "Ir", "Ir", "Ir", "Ir"], "positions_angstrom": [[-4.007, 3.567, 5.5], [-8.192, -3.177, 5.5], [-8.403, 2.902, 5.769], [-12.588, -3.841, 5.769], [-3.177, -1.284, 5.839], [-10.505, -1.284, 5.839], [-6.686, -0.474, 6.024], [-14.014, -0.474, 6.024], [-4.341, 5.273, 6.437], [-8.526, -1.471, 6.437], [-4.935, -1.862, 6.503], [-12.264, -1.862, 6.503], [-2.982, 2.312, 6.693], [-10.31, 2.312, 6.693], [-6.967, 1.599, 6.773], [-11.151, -5.144, 6.773], [-1.545, 0.697, 7.093], [-8.874, 0.697, 7.093], [-4.898, 1.574, 7.156], [-9.082, -5.169, 7.156], [-2.702, 4.116, 7.619], [-6.886, -2.627, 7.619], [-7.02, 3.471, 7.751], [-11.204, -3.272, 7.751], [-4.719, -0.917, 8.326], [-12.047, -0.917, 8.326], [-4.878, 5.175, 8.499], [-9.062, -1.568, 8.499], [-6.898, 0.945, 8.73], [-11.082, -5.798, 8.73], [-2.964, 1.859, 8.908], [-10.292, 1.859, 8.908], [-4.876, 0.882, 9.282], [-12.204, 0.882, 9.282], [-1.451, 0.402, 9.359], [-8.779, 0.402, 9.359], [-6.757, 4.445, 9.516], [-10.941, -2.299, 9.516], [-3.314, 3.982, 9.625], [-7.467, -2.783, 9.64], [-5.173, 2.963, 9.986], [-9.371, -3.729, 10.007], [-5.501, -2.739, 10.238], [-12.817, -2.784, 10.221], [-3.291, -0.365, 10.368], [-10.652, -0.326, 10.381], [-3.504, 5.787, 10.57], [-7.775, -1.032, 10.655], [-1.199, 1.402, 11.171], [-8.323, 1.426, 11.11], [-5.456, 0.691, 11.338], [-12.842, 0.77, 11.268], [-3.303, 3.332, 11.695], [-7.444, -3.581, 11.741], [-6.622, 4.079, 11.768], [-10.868, -2.554, 11.811], [-8.543, 3.138, 12.235], [-12.824, -3.532, 12.217], [-5.124, 2.624, 12.203], [-9.381, -4.023, 12.185], [-0.046, 0.016, 12.369], [-7.32, -0.069, 12.41], [-3.803, -0.579, 12.418], [-11.27, -0.497, 12.404], [-5.626, -1.488, 12.88], [-13.159, -1.412, 12.84], [-1.811, -0.706, 13.044], [-9.34, -0.18, 12.963], [-6.953, 1.856, 13.133], [-11.288, -4.752, 13.094], [-3.818, 1.286, 13.215], [-11.793, 1.225, 13.372], [-6.485, 1.623, 15.123], [-7.991, 4.898, 14.897], [-9.071, 2.589, 15.172], [-9.681, 0.102, 14.964], [-10.488, 5.897, 15.229], [-11.551, 3.588, 15.181], [-12.424, 1.144, 15.238], [-13.453, -1.29, 14.972], [-14.06, 4.567, 15.171], [-15.032, 2.158, 15.072], [-16.03, -0.341, 15.045], [-5.399, 3.964, 15.156], [-17.553, 3.071, 15.177], [-7.062, 7.41, 15.149], [-4.697, 2.346, 17.069], [-6.304, 5.724, 17.006], [-7.25, 3.336, 17.0], [-8.186, 0.894, 17.073], [-8.778, 6.685, 17.035], [-9.745, 4.256, 17.108], [-10.722, 1.834, 17.078], [-11.73, -0.559, 17.075], [-12.327, 5.235, 17.082], [-13.277, 2.805, 17.062], [-14.236, 0.387, 16.968], [-15.212, -1.983, 17.035], [-15.805, 3.766, 17.034], [-16.74, 1.343, 17.006], [-6.437, 1.611, 18.999], [-8.009, 4.983, 18.999], [-8.98, 2.574, 18.999], [-9.951, 0.166, 18.999], [-10.552, 5.946, 18.999], [-11.523, 3.538, 18.999], [-12.494, 1.129, 18.999], [-13.464, -1.279, 18.999], [-14.066, 4.501, 18.999], [-15.036, 2.092, 18.999], [-16.007, -0.316, 18.999], [-5.466, 4.019, 18.999], [-17.579, 3.056, 18.999], [-7.038, 7.391, 18.999], [-4.68, 2.333, 20.916], [-6.252, 5.705, 20.916], [-7.223, 3.297, 20.916], [-8.194, 0.888, 20.916], [-8.795, 6.668, 20.916], [-9.766, 4.26, 20.916], [-10.737, 1.852, 20.916], [-11.708, -0.557, 20.916], [-12.309, 5.223, 20.916], [-13.28, 2.815, 20.916], [-14.25, 0.407, 20.916], [-15.222, -2.002, 20.916], [-15.822, 3.778, 20.916], [-16.793, 1.37, 20.916]]}, "structure_relaxed_by_DFT": {"cell_angstrom": [[-3.144, 6.743, 0.0], [-11.512, -6.743, 0.0], [0.0, 0.0, 26.416]], "elements": ["O", "O", "O", "O", "O", "O", "O", "O", "Zr", "Zr", "Zr", "Zr", "Zr", "Zr", "Zr", "Zr", "O", "O", "O", "O", "O", "O", "O", "O", "O", "O", "O", "O", "O", "O", "O", "O", "Zr", "Zr", "Zr", "Zr", "Zr", "Zr", "Zr", "Zr", "O", "O", "O", "O", "O", "O", "O", "O", "O", "O", "O", "O", "O", "O", "O", "O", "Zr", "Zr", "Zr", "Zr", "Zr", "Zr", "Zr", "Zr", "O", "O", "O", "O", "O", "O", "O", "O", "Ir", "Ir", "Ir", "Ir", "Ir", "Ir", "Ir", "Ir", "Ir", "Ir", "Ir", "Ir", "Ir", "Ir", "Ir", "Ir", "Ir", "Ir", "Ir", "Ir", "Ir", "Ir", "Ir", "Ir", "Ir", "Ir", "Ir", "Ir", "Ir", "Ir", "Ir", "Ir", "Ir", "Ir", "Ir", "Ir", "Ir", "Ir", "Ir", "Ir", "Ir", "Ir", "Ir", "Ir", "Ir", "Ir", "Ir", "Ir", "Ir", "Ir", "Ir", "Ir", "Ir", "Ir", "Ir", "Ir"], "positions_angstrom": [[-4.007, 3.567, 5.5], [-8.192, -3.177, 5.5], [-8.403, 2.902, 5.769], [-12.588, -3.841, 5.769], [-3.177, -1.284, 5.839], [-10.505, -1.284, 5.839], [-6.686, -0.474, 6.024], [-14.014, -0.474, 6.024], [-4.341, 5.273, 6.437], [-8.526, -1.471, 6.437], [-4.935, -1.862, 6.503], [-12.264, -1.862, 6.503], [-2.982, 2.312, 6.693], [-10.31, 2.312, 6.693], [-6.967, 1.599, 6.773], [-11.151, -5.144, 6.773], [-1.545, 0.697, 7.093], [-8.874, 0.697, 7.093], [-4.898, 1.574, 7.156], [-9.082, -5.169, 7.156], [-2.702, 4.116, 7.619], [-6.886, -2.627, 7.619], [-7.02, 3.471, 7.751], [-11.204, -3.272, 7.751], [-4.719, -0.917, 8.326], [-12.047, -0.917, 8.326], [-4.878, 5.175, 8.499], [-9.062, -1.568, 8.499], [-6.898, 0.945, 8.73], [-11.082, -5.798, 8.73], [-2.964, 1.859, 8.908], [-10.292, 1.859, 8.908], [-4.876, 0.882, 9.282], [-12.204, 0.882, 9.282], [-1.451, 0.402, 9.359], [-8.779, 0.402, 9.359], [-6.757, 4.445, 9.516], [-10.941, -2.299, 9.516], [-3.318, 3.985, 9.63], [-7.467, -2.785, 9.643], [-5.18, 2.962, 9.982], [-9.378, -3.727, 10.005], [-5.504, -2.722, 10.228], [-12.822, -2.775, 10.204], [-3.291, -0.358, 10.358], [-10.638, -0.325, 10.365], [-3.507, 5.787, 10.562], [-7.805, -1.048, 10.668], [-1.197, 1.41, 11.151], [-8.318, 1.433, 11.08], [-5.442, 0.683, 11.344], [-12.841, 0.754, 11.237], [-3.304, 3.342, 11.68], [-7.434, -3.616, 11.706], [-6.627, 4.087, 11.756], [-10.876, -2.546, 11.788], [-8.554, 3.137, 12.232], [-12.827, -3.528, 12.195], [-5.12, 2.624, 12.213], [-9.365, -4.003, 12.194], [-0.03, 0.022, 12.353], [-7.345, -0.073, 12.414], [-3.812, -0.577, 12.404], [-11.252, -0.497, 12.37], [-5.636, -1.49, 12.868], [-13.159, -1.408, 12.831], [-1.804, -0.703, 12.996], [-9.377, -0.065, 12.989], [-6.963, 1.852, 13.096], [-11.288, -4.745, 13.058], [-3.755, 1.314, 13.181], [-11.846, 1.193, 13.321], [-6.46, 1.593, 15.084], [-7.969, 4.922, 14.949], [-9.034, 2.588, 15.141], [-9.829, 0.12, 15.036], [-10.538, 5.907, 15.185], [-11.536, 3.561, 15.116], [-12.452, 1.124, 15.189], [-13.43, -1.309, 14.986], [-14.041, 4.495, 15.141], [-15.064, 2.109, 15.03], [-16.008, -0.352, 15.011], [-5.413, 3.95, 15.099], [-17.562, 3.054, 15.112], [-7.065, 7.371, 15.107], [-4.692, 2.332, 16.998], [-6.287, 5.698, 16.953], [-7.237, 3.311, 16.96], [-8.175, 0.878, 17.008], [-8.78, 6.663, 16.974], [-9.749, 4.239, 17.028], [-10.708, 1.82, 16.993], [-11.708, -0.583, 17.001], [-12.323, 5.21, 17.016], [-13.264, 2.793, 17.007], [-14.231, 0.375, 16.946], [-15.212, -2.011, 16.962], [-15.812, 3.749, 16.97], [-16.74, 1.328, 16.96], [-6.429, 1.592, 18.952], [-8.001, 4.964, 18.952], [-8.972, 2.555, 18.952], [-9.943, 0.147, 18.952], [-10.544, 5.927, 18.952], [-11.515, 3.519, 18.952], [-12.486, 1.11, 18.952], [-13.456, -1.298, 18.952], [-14.058, 4.482, 18.952], [-15.028, 2.074, 18.952], [-15.999, -0.335, 18.952], [-5.458, 4.0, 18.952], [-17.571, 3.037, 18.952], [-7.03, 7.372, 18.952], [-4.672, 2.315, 20.869], [-6.244, 5.686, 20.869], [-7.215, 3.278, 20.869], [-8.186, 0.87, 20.869], [-8.787, 6.65, 20.869], [-9.758, 4.241, 20.869], [-10.729, 1.833, 20.869], [-11.7, -0.576, 20.869], [-12.301, 5.205, 20.869], [-13.272, 2.796, 20.869], [-14.242, 0.388, 20.869], [-15.214, -2.021, 20.869], [-15.814, 3.76, 20.869], [-16.785, 1.351, 20.869]]}, "run_times": ["search of a film's placings with PET-MAD (128 atoms): 98 s on 16 vCPUs (AMD EPYC).", "r²SCAN+rVV10 relaxation of a slab, 5 runs (56 to 128 atoms): 39 to 536 s each on 16 vCPUs (AMD EPYC).", "r²SCAN+rVV10 levels of a slab (128 atoms): 119 s on 16 vCPUs (AMD EPYC)."]}